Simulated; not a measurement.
{"formula": "Sr3Cu2In7", "space_group": "R-3m", "property": "plasma frequency and Fermi velocity", "method": {"name": "r²SCAN", "program": "The DFT code and BoltzTraP2 26.3.1", "known_error": "In our tests on 28 metals, its plasma frequencies missed the measured ones by 13% in the median and were mostly too high, most of all in the magnets Fe and FeSn, at 1.7 and 2.6 times the measured."}, "notes": ["BoltzTraP2 interpolated the bands from 1513 irreducible k-points. The sums over the Fermi surface are at 300 K, without spin–orbit coupling. The plasma frequency is Drude's, unscreened. All electrons are taken to have one mean free path λ, which isn't calculated. Correlations that make electrons heavier are left out."], "values": {"plasma_frequency_eV": 4.94, "rms_fermi_velocity_1e5_m_per_s": 7.66, "resistivity_times_mean_free_path_1e-16_ohm_m2": 16.4, "lowest_plasma_frequency_eV": 4.18, "highest_plasma_frequency_eV": 5.28, "resistivity_times_mean_free_path_along_best_axis_1e-16_ohm_m2": 14.8, "resistivity_times_mean_free_path_along_worst_axis_1e-16_ohm_m2": 21.1}, "structure": {"cell": {"a": 6.176, "c": 27.797}, "sites": [["Sr", "3a", 0, 0, 0], ["Sr", "6c", 0, 0, 0.1422], ["Cu", "6c", 0, 0, 0.3359], ["In", "3b", 0, 0, 0.5], ["In", "18h", 0.1634, 0.8366, 0.2591]], "relaxed_in": "r²SCAN", "starting_structure": "a calculated one from the Alexandria database"}, "ground_state": {"method": "r²SCAN", "program": "dft", "energy_above_hull_meV_per_atom": 95, "magnetic_order": "none"}, "notes_on_the_results": {"notes": ["The plasma frequency is 5.28 eV in the ab plane and 4.18 along c, with a root mean square of 4.94. On their own k-mesh, these sums have 0.41 states per eV and atom at the Fermi level.", "The resistivity times λ is 14.8 × 10⁻¹⁶ Ω m² in the ab plane and 21.1 along c, with a harmonic mean of 16.4."]}, "run_times": {"this_property": ["r²SCAN single point with band energies, 9 runs (12 atoms, 196 k-points): from 5 s (bands at 35 k-points) to 41 s (bands at 1,513 k-points) on 16 vCPUs, summing to 3.1 min.", "BoltzTraP2, band interpolation and Boltzmann transport, 5 runs (12 atoms, 5 bands): from 6 s (35 irreducible k-points) to 26 s (1,513 irreducible k-points) on 4 vCPUs (AMD EPYC), summing to 65 s.", "Together these used 54 vCPU-minutes."]}}